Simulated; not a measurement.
{"formula": "Sc5Rh4Au", "space_group": "P4/mmm", "property": "Bader charges", "method": {"name": "r²SCAN, with Bader's analysis of the density", "program": "our DFT code", "known_error": "In our tests on over 100 crystals, our DFT code's and VASP's mean charges of an element differed by 0.01 e in the median, and by about 0.3 e at most, in perchlorates, where our DFT code's match a calculation with all the electrons."}, "notes": ["Sites are numbered by element in the order of the structure's list, and are given only where an element's atoms differ by 0.05 e or more.", "A Bader charge is not an oxidation state: in a salt it's usually smaller, and in an alloy it also counts how the atoms share the space.", "Our own script averages the atoms' charges, and gives any maximum of the density on a bond between two like atoms of a non-metal or metalloid to those atoms.", "Electrons between the atoms, as in an electride, count as an atom's unless the density has a maximum there.", "The values leave out spin–orbit coupling."], "values": {"mean_charges_e": {"Sc": 1.59, "Rh": -1.62, "Au": -1.44}, "charges_of_unlike_sites_e": {"Rh1": -1.59, "Rh2": -1.65}, "mean_basin_volumes_Å3": {"Sc": 10.3, "Rh": 23.4, "Au": 26.0}}, "structure": {"cell": {"a": 3.199, "c": 16.74}, "sites": [["Sc", "1a", 0, 0, 0], ["Sc", "2g", 0, 0, 0.1937], ["Sc", "2g", 0, 0, 0.3885], ["Rh", "2h", 0.5, 0.5, 0.0969], ["Rh", "2h", 0.5, 0.5, 0.2921], ["Au", "1d", 0.5, 0.5, 0.5]], "relaxed_in": "r²SCAN", "starting_structure": "a calculated one from the Alexandria database"}, "ground_state": {"method": "r²SCAN", "program": "our DFT code", "energy_above_hull_meV_per_atom": 11, "magnetic_order": "none"}, "run_times": {"this_property": ["Our DFT code, r²SCAN single point with Bader charges (10 atoms, 484 k-points): 22 s on 4 vCPUs (AMD EPYC)."]}}